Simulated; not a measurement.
{"formula": "Y2Ag2Al3", "space_group": "Cmcm", "property": "plasma frequency and Fermi velocity", "method": {"name": "r²SCAN", "program": "The DFT code and BoltzTraP2 26.3.1", "known_error": "In our tests on 28 metals, its plasma frequencies missed the measured ones by 13% in the median and were mostly too high, most of all in the magnets Fe and FeSn, at 1.7 and 2.6 times the measured."}, "notes": ["BoltzTraP2 interpolated the bands from 2261 irreducible k-points. The sums over the Fermi surface are at 300 K, without spin–orbit coupling. The plasma frequency is Drude's, unscreened. All electrons are taken to have one mean free path λ, which isn't calculated. Correlations that make electrons heavier are left out."], "values": {"plasma_frequency_eV": 3.14, "rms_fermi_velocity_1e5_m_per_s": 3.66, "resistivity_times_mean_free_path_1e-16_ohm_m2": 20.2, "lowest_plasma_frequency_eV": 2.73, "highest_plasma_frequency_eV": 3.74, "resistivity_times_mean_free_path_along_best_axis_1e-16_ohm_m2": 15.2, "resistivity_times_mean_free_path_along_worst_axis_1e-16_ohm_m2": 24.2}, "structure": {"cell": {"a": 4.328, "b": 18.819, "c": 7.299}, "sites": [["Y", "4c", 0, 0.0506, 0.25], ["Y", "4c", 0, 0.8436, 0.25], ["Ag", "8f", 0, 0.3098, 0.5545], ["Al", "4c", 0, 0.2238, 0.25], ["Al", "8f", 0, 0.4397, 0.0743]], "relaxed_in": "r²SCAN", "starting_structure": "a calculated one from the Alexandria database"}, "ground_state": {"method": "r²SCAN", "program": "dft", "energy_above_hull_meV_per_atom": 90, "magnetic_order": "none"}, "notes_on_the_results": {"notes": ["The plasma frequency is 3.74 eV along a, 2.85 along c and 2.73 along b, with a root mean square of 3.14. On their own k-mesh, these sums have 0.60 states per eV and atom at the Fermi level.", "The resistivity times λ is 15.2 × 10⁻¹⁶ Ω m² along a, 24.2 along b and 24.2 along c, with a harmonic mean of 20.2."]}, "run_times": {"this_property": ["r²SCAN single point with band energies, 11 runs (14 atoms, 162 k-points): from 15 s (bands at 62 k-points) to 49 s (bands at 855 k-points) on 16 vCPUs (Intel Xeon), summing to 5.8 min.", "BoltzTraP2, band interpolation and Boltzmann transport, 5 runs (14 atoms, 10 bands): from 3 s (62 irreducible k-points) to 33 s (2,261 irreducible k-points) on 4 vCPUs (AMD EPYC), summing to 51 s.", "Together these used 96 vCPU-minutes."]}}